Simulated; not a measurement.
{"formula": "Hf2Co3Cu4", "space_group": "Fmmm", "property": "magnetic moments under pressure", "method": {"name": "r²SCAN, from cells of slightly less and more volume with the shape and atoms relaxed, at 0 K", "program": "dft", "known_error": "In our tests of r²SCAN on three strongly magnetic metals, the net moment's fall with pressure was within 12% of the measured one in two of them, but three times too small in YFe₂, and in 29 crystals whose d ln m/d ln V was 1 or more, another meta-GGA found no magnetic order in half, and typically differed by a factor of two in the rest."}, "notes": ["The values leave out spin–orbit coupling.", "The remaining notes are on the crystal's structure and ground state.", "r²SCAN can give a metal moments that are too large, or that the real one lacks, and can choose the wrong order."], "caution": "Some of these results are doubtful; see the notes after them.", "values": {"log_moment_slope_with_log_volume": 1.27, "hydrostatic_bulk_modulus_GPa": 167}, "structure": {"cell": {"a": 4.651, "b": 8.194, "c": 12.466}, "sites": [["Hf", "8i", 0, 0, 0.3754], ["Co", "4a", 0, 0, 0], ["Co", "8e", 0.25, 0.25, 0], ["Cu", "16m", 0, 0.1615, 0.1745]], "relaxed_in": "r²SCAN", "starting_structure": "a guess, made by putting other elements into another crystal's structure, and relaxing or resizing it with learned potentials"}, "ground_state": {"method": "r²SCAN", "program": "dft", "energy_above_hull_meV_per_atom": 0, "magnetic_order": "ferromagnetic"}, "notes_on_the_results": {"notes": ["With 2% less and more volume (steps of 0.02 in ln V), and the shape and atoms relaxed, in the same magnetic order, the pressure changes by +3.49 and −3.18 GPa, which is a bulk modulus of 167 GPa. Each 1% of volume changes a by 0.33%, b by 0.27% and c by 0.41%.", "The integral of the spin density's size, which is 0.63 μB per atom, changes by −2.61% when squeezed and by +2.45% when stretched, so d ln m/d ln V is 1.27. The net moment changes by −0.091 and +0.088 μB per formula unit.", "In this method a strain lowers the structure's energy, so it is mechanically unstable, and these results are for it with its symmetry kept."]}, "run_times": {"this_property": ["r²SCAN relaxation in a fixed cell, 6 runs (9 atoms, 768 k-points, spin-polarised): from 25 s to 70 s (both of those: 3 steps) on 16 vCPUs, summing to 4.4 min."]}}